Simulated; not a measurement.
{"material": "amorphous As₂₀Si₉Te₄₁Se₃₀", "family": "infrared chalcogenide glasses", "design": {"base": "Te", "second": "Se", "second_percent": 30, "third": "Si", "third_percent": 9, "fourth": "As", "fourth_percent": 20}, "nominal_atomic_percent": {"As": 20.0, "Se": 30.0, "Si": 9.0, "Te": 41.0}, "method": "One cell of this glass, which learned potentials quenched from the melt and DFT then relaxed. One cell's values scatter about the glass's. The melts were cooled under a load, which was chosen to bring six trial glasses near their measured densities. So fast a quench leaves more disorder than a real glass has, and the composition may really crystallise or unmix. VASP then calculated the cells in r²SCAN+rVV10 at one k-point, without spin. A cell counts as relaxed if no force is over 0.15 eV/Å. A learned potential proposes how the ions follow a strain or a field, and directions in which it slides are pinned. That can leave one cell's modulus a fifth too high. The moduli are Voigt's averages, an upper bound. Neighbours are counted within 0.4 Å of the sum of their covalent radii but not across four-membered rings, and their means are over the atoms. The mean bond length averages each kind of bond's median. The formation energy is from the elements' crystals and molecules, whose runs had their own cutoff and k-meshes, with no correction. The electrons' responses are plain r²SCAN's. The spectrum is of independent electrons on a finer mesh, with the empty bands raised by HSE06's shift. Tauc's line is fitted where α is 100,000 to 400,000 per cm. The index is at 1550 nm, from that spectrum alone. The index leaves out the defects' absorption, below the Tauc gap or under 0.25 eV in r²SCAN. A nearly gapless cell's index can be a fifth from the others'.", "check_against_measurements": {"summary": "Against measurements on chalcogenide films and glasses, this method's mean error, and its root-mean-square error in a change, were: density 3% low and 4% (32 cases, and 1 with no value); Young's modulus 14% low and 20% (32 cases); index 7% high and 11% (18 cases); dielectric constant κ 4% high and 24% (8 cases, and 2 with no value); Tauc gap 22% low and 29% (27 cases). Over amorphous materials of all sorts, they were 1% high and 2% for 50 bond lengths, and 1% high and 13% for 53 coordination numbers. Between like materials the Tauc gap did no better than predicting no change. There were too few cases to judge dielectric constant κ. No formation energy or thermal conductivity was compared.", "properties": {"density": {"bar": "met", "least_change_taken_as_resolved": "10%"}, "Young's modulus": {"bar": "missed, with an error in a change of 20%, against a bar of 13% and 44% for predicting no change", "least_change_taken_as_resolved": "22%"}, "refractive index": {"bar": "missed, with an error in a change of 11%, against a bar of 3.5% and 22% for predicting no change", "least_change_taken_as_resolved": "13%"}, "mean bond length": {"bar": "missed, with an error in a change of 2.7% among films, against a bar of 2% and 22% for predicting no change", "least_change_taken_as_resolved": "4%"}, "mean coordination number": {"bar": "missed, with an error in a change of 13% (15% among films), against a bar of 10% and 69% for predicting no change", "least_change_taken_as_resolved": "17%"}}, "failed": {"Tauc gap, between like materials": "an error in a change of 29%, against a bar of 9% and 24% for predicting no change"}}, "atoms_in_the_cell": {"As": 20, "Se": 30, "Si": 9, "Te": 41}, "density_g_per_cm3": 4.691, "youngs_modulus_gpa": 14.592, "mean_coordination": 2.44, "mean_bond_length_angstrom": 2.536, "formation_energy_ev_per_atom": -0.045, "bulk_modulus_gpa": 13.477, "shear_modulus_gpa": 5.529, "failures": [], "structure_from_the_learned_potential": {"cubic_cell_side_angstrom": 14.817, "positions_angstrom": {"As": [[4.156, 2.929, 6.01], [12.012, 6.9, 8.317], [11.38, 1.864, 6.217], [6.415, 11.691, 4.197], [14.52, 11.999, 7.428], [10.39, 5.408, 7.203], [9.604, 4.854, 13.098], [13.202, 6.335, 12.933], [0.92, 11.757, 3.756], [3.32, 5.661, 7.235], [2.671, 2.255, 13.313], [12.569, 12.77, 3.602], [13.668, 3.698, 8.495], [1.533, 7.978, 12.462], [7.331, 7.312, 14.611], [2.689, 0.863, 11.272], [0.694, 11.066, 10.889], [14.275, 5.587, 2.688], [9.744, 11.26, 5.393], [11.237, 3.306, 8.204]], "Se": [[6.906, 5.047, 0.363], [13.024, 13.574, 12.972], [7.468, 8.361, 6.491], [12.138, 11.7, 1.407], [14.689, 14.522, 1.056], [2.422, 9.355, 10.727], [7.179, 8.535, 10.26], [1.229, 6.675, 8.001], [8.437, 11.725, 8.753], [1.454, 12.819, 8.964], [9.011, 7.17, 12.859], [1.92, 13.897, 12.727], [14.44, 3.733, 6.181], [1.209, 9.631, 2.315], [7.296, 10.744, 14.453], [7.345, 12.87, 5.96], [4.741, 6.844, 8.772], [3.646, 3.487, 8.322], [5.3, 7.821, 13.358], [12.915, 7.238, 6.075], [3.191, 12.401, 3.101], [10.533, 8.843, 8.321], [0.034, 6.568, 11.203], [5.015, 9.289, 2.038], [3.969, 8.323, 5.383], [3.364, 10.938, 14.267], [4.88, 10.568, 8.034], [8.668, 5.648, 8.919], [1.094, 6.494, 4.265], [5.463, 11.691, 11.236]], "Si": [[8.458, 7.856, 8.481], [0.032, 0.055, 13.6], [5.249, 9.706, 14.615], [12.645, 13.679, 0.423], [0.008, 6.0, 6.218], [5.303, 8.449, 7.234], [6.604, 10.632, 9.552], [6.882, 12.378, 12.907], [3.141, 10.574, 1.722]], "Te": [[3.217, 13.658, 7.123], [5.128, 6.461, 3.917], [0.052, 2.53, 13.102], [8.94, 2.395, 5.421], [8.502, 10.318, 3.279], [12.349, 10.59, 5.008], [0.898, 6.187, 0.599], [1.616, 1.078, 6.674], [10.531, 7.371, 1.502], [13.732, 10.172, 9.221], [3.11, 4.534, 0.919], [5.846, 0.22, 8.64], [5.632, 0.688, 5.898], [11.596, 4.955, 11.36], [5.329, 0.749, 11.589], [3.583, 4.5, 12.277], [5.7, 1.251, 2.542], [11.297, 4.562, 0.334], [1.186, 10.374, 5.982], [7.673, 2.349, 8.808], [6.128, 3.673, 13.076], [12.112, 8.806, 12.778], [9.189, 13.216, 12.448], [9.003, 1.965, 11.101], [6.224, 4.659, 5.585], [10.682, 14.488, 7.509], [9.781, 3.417, 2.971], [13.148, 7.938, 2.212], [10.658, 0.345, 0.989], [9.935, 11.174, 10.799], [6.766, 13.55, 2.137], [14.138, 1.147, 9.008], [2.905, 0.776, 2.774], [0.064, 14.573, 4.791], [2.356, 3.412, 3.33], [11.48, 0.518, 10.078], [10.153, 13.649, 4.409], [5.645, 14.257, 14.06], [14.574, 9.85, 13.412], [11.372, 2.051, 13.755], [9.048, 6.114, 3.484]]}}, "structure_relaxed_by_dft": {"cubic_cell_side_angstrom": 14.903, "positions_angstrom": {"As": [[4.0, 3.099, 5.916], [12.135, 6.938, 8.275], [11.464, 1.811, 6.443], [6.308, 12.046, 4.169], [14.522, 11.895, 7.556], [10.548, 5.339, 7.241], [9.584, 4.856, 13.37], [13.162, 6.29, 12.995], [0.778, 11.557, 3.771], [3.251, 5.772, 7.175], [2.57, 2.653, 13.272], [12.601, 12.779, 3.775], [13.959, 3.704, 8.425], [1.476, 7.713, 12.575], [7.258, 7.185, 0.039], [2.813, 0.893, 11.561], [0.878, 10.822, 11.143], [14.17, 5.834, 2.59], [9.591, 11.693, 5.532], [11.478, 3.309, 8.408]], "Se": [[6.809, 4.917, 0.512], [13.246, 13.671, 13.115], [7.515, 8.445, 6.564], [12.461, 11.895, 1.424], [14.661, 0.202, 1.062], [2.473, 9.028, 10.8], [7.27, 8.501, 10.33], [1.137, 6.79, 7.86], [8.402, 11.745, 8.8], [1.319, 12.903, 9.034], [8.916, 7.136, 13.141], [2.109, 14.146, 13.208], [14.487, 3.795, 6.06], [1.377, 9.437, 2.388], [7.427, 10.605, 14.51], [7.25, 13.185, 5.979], [4.733, 6.864, 8.742], [3.447, 3.584, 8.237], [5.231, 7.751, 13.693], [12.934, 7.244, 5.967], [2.888, 12.532, 3.049], [10.608, 8.842, 8.205], [14.797, 6.547, 11.216], [5.136, 9.517, 2.184], [4.044, 8.39, 5.385], [3.444, 10.965, 14.42], [4.884, 10.592, 8.15], [8.746, 5.631, 8.883], [1.123, 6.36, 4.08], [5.5, 11.612, 11.376]], "Si": [[8.528, 7.853, 8.511], [0.078, 0.191, 13.692], [5.317, 9.724, 14.813], [12.783, 13.916, 0.459], [14.88, 6.053, 6.045], [5.336, 8.516, 7.267], [6.624, 10.598, 9.652], [7.01, 12.247, 12.988], [3.158, 10.645, 1.802]], "Te": [[3.075, 13.739, 7.331], [5.384, 6.608, 3.983], [14.874, 2.512, 12.657], [9.04, 2.493, 5.665], [8.401, 10.525, 3.505], [12.091, 10.628, 5.107], [0.612, 5.68, 0.294], [1.494, 1.011, 6.519], [10.609, 7.494, 1.663], [13.795, 10.224, 9.566], [3.243, 5.44, 1.033], [5.582, 0.38, 8.74], [5.45, 0.811, 5.958], [11.434, 5.043, 11.461], [5.465, 0.68, 11.784], [3.759, 4.536, 11.878], [6.39, 1.337, 2.501], [11.368, 4.641, 0.464], [1.124, 10.305, 6.077], [7.689, 2.298, 8.878], [5.932, 3.503, 13.233], [12.24, 8.813, 12.881], [9.213, 13.226, 12.387], [9.082, 2.044, 11.166], [6.182, 4.642, 5.67], [10.71, 14.574, 7.825], [9.905, 3.462, 3.201], [13.186, 8.262, 2.317], [10.642, 0.305, 0.875], [10.019, 11.208, 10.725], [7.219, 13.626, 2.166], [14.564, 1.134, 8.703], [3.72, 1.057, 1.628], [14.743, 14.28, 4.863], [2.766, 3.317, 2.762], [11.398, 0.492, 10.321], [10.318, 13.944, 4.404], [5.956, 14.181, 14.235], [14.724, 9.765, 13.52], [11.474, 2.171, 13.923], [9.153, 6.147, 3.594]]}}, "run_times": ["melt and quench on a learned NEP in LAMMPS, and an anneal on PET-MAD-S 1.6, 6 runs (100 atoms): 1,226 to 1,433 s each on 4 vCPUs (AMD EPYC).", "r²SCAN+rVV10 relaxation in VASP, 6 runs (100 atoms): 904 to 2,633 s each on 16 vCPUs (AMD EPYC, Intel Xeon).", "r²SCAN response to a field in VASP, 3 runs (100 atoms): 1,656 to 2,762 s each on 16 vCPUs (AMD EPYC, Intel Xeon).", "r²SCAN+rVV10 force constants in VASP, 3 runs (100 atoms): 679 to 1,022 s each on 16 vCPUs (AMD EPYC).", "r²SCAN+rVV10 elastic constants in VASP, 6 runs (100 atoms): 1,016 to 2,105 s each on 16 vCPUs (AMD EPYC, Intel Xeon).", "HSE06 levels in VASP, 4 runs (100 atoms): 185 to 376 s each on 16 vCPUs (AMD EPYC, Intel Xeon).", "r²SCAN optical spectrum in VASP, 4 runs (100 atoms): 469 to 780 s each on 16 vCPUs (AMD EPYC, Intel Xeon).", "r²SCAN response to a field in VASP, with no result: 118 s on 16 vCPUs (AMD EPYC)."]}